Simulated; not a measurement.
{"formula": "C18H28CoN6O12", "space_group": "P-1", "property": "orbital make-up of the electronic states", "method": {"name": "r²SCAN+rVV10, with Löwdin's projections of the states", "program": "our DFT code", "known_error": "In our tests on 61 crystals, our DFT code and VASP agreed within 0.05 eV on a centre and 1 point on a share nine times in ten, but another choice of orbitals often changes a share by 10 to 60% of itself, and typically moves a centre by 0.1 eV, or by 0.3 for an early metal's d and 0.7 for a metal's p."}, "notes": ["Our DFT code projects the states on free atoms' orbitals, made orthogonal by Löwdin's method, and our own script averages over energy, so counts and shares are approximate.", "A shell's centre is the mean energy of the middle 80% of its filled states, over all its element's atoms, and its marks are the means around their 10% and 90% points. Its count includes its share of the bonds, so a formally empty shell has one too.", "Energies are from the valence-band top, and states are counted down to −12 eV. A shell may have gaps between its marks, so its centre is a mean and needn't be a level. Weight in a distant band can pull a mark far out, and the centre too.", "The shares of the highest filled and the lowest empty state are means over any states that are degenerate with them. Those within 0.3 eV can differ, since a flatter band nearby can outweigh that state.", "The rest of the states lies in shells that aren't named, such as most elements' outer s, or in no orbital, as between the atoms. Most metals' empty p shells aren't projected on, so their neighbours' counts and shares take in part of that weight.", "The remaining notes are on the crystal's structure and ground state.", "Without a U, the gap in r²SCAN+rVV10 of a compound with moments on an open d shell can be several times too narrow.", "r²SCAN+rVV10 can choose the wrong magnetic order, or give one to a crystal that really has none."], "caution": "Some of these results are doubtful; see the notes after them.", "values": {"filled_shells": {"N 2p": {"electrons_per_atom": 3.3, "centre_eV": -5.9, "lower_mark_eV": -10.3, "upper_mark_eV": -1.9}, "H 1s": {"electrons_per_atom": 0.6, "centre_eV": -6.72, "lower_mark_eV": -10.3, "upper_mark_eV": -3.9}, "Co 3d": {"electrons_per_atom": 7.2, "centre_eV": -1.7, "lower_mark_eV": -5.0, "upper_mark_eV": 0.0}, "C 2p": {"electrons_per_atom": 2.4, "centre_eV": -6.46, "lower_mark_eV": -9.7, "upper_mark_eV": -3.2}, "O 2p": {"electrons_per_atom": 4.7, "centre_eV": -4.82, "lower_mark_eV": -9.0, "upper_mark_eV": -2.1}}, "shares_within_0.3_eV_of_the_valence_band_top_percent": {"Co 3d": 93, "C 2p": 3, "O 2p": 2, "N 2p": 1, "the rest": 1}, "shares_within_0.3_eV_of_the_conduction_band_bottom_percent": {"C 2p": 38, "Co 3d": 30, "O 2p": 21, "N 2p": 8, "H 1s": 1, "the rest": 3}, "shares_of_the_highest_filled_state_percent": {"Co 3d": 89, "C 2p": 5, "O 2p": 4, "N 2p": 1, "H 1s": 1, "the rest": 1}, "shares_of_the_lowest_empty_state_percent": {"C 2p": 54, "O 2p": 30, "N 2p": 10, "H 1s": 1, "the rest": 4}, "other_spins_edge_below_the_valence_band_top_eV": 0.39, "other_spins_edge_above_the_conduction_band_bottom_eV": 0.0, "top_and_bottom_have_opposite_spins": true}, "structure": {"cell": {"a": 7.007, "b": 9.211, "c": 10.524, "alpha": 66.52, "beta": 85.45, "gamma": 67.75}, "sites": [["N", "2i", 0.0935, 0.739, 0.0578], ["N", "2i", 0.1768, 0.4622, 0.1254], ["N", "2i", 0.3465, 0.8835, 0.4177], ["H", "2i", 0.0286, 0.9475, 0.4023], ["H", "2i", 0.1126, 0.2803, 0.7219], ["H", "2i", 0.1038, 0.5364, 0.3765], ["H", "2i", 0.1037, 0.4898, 0.6841], ["H", "2i", 0.1689, 0.7543, 0.5447], ["H", "2i", 0.18, 0.7638, 0.3707], ["H", "2i", 0.184, 0.3372, 0.1893], ["H", "2i", 0.2983, 0.0699, 0.0694], ["H", "2i", 0.3328, 0.1994, 0.5578], ["H", "2i", 0.3992, 0.8838, 0.0753], ["H", "2i", 0.3795, 0.6129, 0.7744], ["H", "2i", 0.4258, 0.3369, 0.5916], ["H", "2i", 0.4435, 0.3278, 0.4247], ["H", "2i", 0.4755, 0.0629, 0.3353], ["Co", "1a", 0, 0, 0], ["C", "2i", 0.0132, 0.4096, 0.7099], ["C", "2i", 0.0846, 0.5981, 0.1591], ["C", "2i", 0.17, 0.8338, 0.4355], ["C", "2i", 0.1946, 0.691, 0.9564], ["C", "2i", 0.2328, 0.8222, 0.8328], ["C", "2i", 0.2483, 0.5171, 0.9969], ["C", "2i", 0.3281, 0.0445, 0.3469], ["C", "2i", 0.3575, 0.4043, 0.9266], ["C", "2i", 0.452, 0.2532, 0.5363], ["O", "2i", 0.1661, 0.9712, 0.8286], ["O", "2i", 0.1606, 0.1672, 0.2968], ["O", "2i", 0.2752, 0.9642, 0.0965], ["O", "2i", 0.3335, 0.7772, 0.7399], ["O", "2i", 0.3909, 0.2494, 0.9818], ["O", "2i", 0.4178, 0.4738, 0.805]], "relaxed_in": "r²SCAN+rVV10", "starting_structure": "a measured one from the Crystallography Open Database"}, "ground_state": {"method": "r²SCAN+rVV10", "program": "our DFT code", "energy_above_hull_meV_per_atom": 138, "magnetic_order": "ferromagnetic", "kind_of_order_is_decided_in_this_method": false}, "notes_on_the_results": {"notes": ["What a shell has below the lowest energy that is counted, as in the 2s bands of N, O and F, is left out, so its count can be short. That limit may run through a band here, so the marks and centres of N 2p and H 1s may depend on it.", "The remaining notes are on the crystal's structure and ground state.", "Its volume ends 5% smaller than in the measured structure from which it began. The calculation leaves out thermal and zero-point expansion.", "The magnetic order is undecided, since the lowest states are too close to rank with confidence. The spins lie 7.0 Å or more apart and hardly couple, so they would be paramagnetic at all but the lowest temperatures."]}, "run_times": {"this_property": ["Our DFT code, r²SCAN+rVV10 single point with density of states (65 atoms, 48 k-points, 378-point k-mesh for the density of states, spin-polarised): 11 min on 16 vCPUs (Intel Xeon)."]}}